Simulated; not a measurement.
{"formula": "Sc2ZrS3", "space_group": "P6_3/mmc", "property": "plasma frequency and Fermi velocity", "method": {"name": "r²SCAN", "program": "The DFT code and BoltzTraP2 26.3.1", "known_error": "In our tests on 28 metals, its plasma frequencies missed the measured ones by 13% in the median and were mostly too high, most of all in the magnets Fe and FeSn, at 1.7 and 2.6 times the measured."}, "notes": ["BoltzTraP2 interpolated the bands from 1404 irreducible k-points. The sums over the Fermi surface are at 300 K, without spin–orbit coupling. The plasma frequency is Drude's, unscreened. All electrons are taken to have one mean free path λ, which isn't calculated. Correlations that make electrons heavier are left out."], "structure": {"cell": {"a": 3.6, "c": 18.961}, "sites": [["Sc", "4f", "1/3", "2/3", 0.0771], ["Zr", "2b", 0, 0, 0.25], ["S", "2a", 0, 0, 0], ["S", "4f", "1/3", "2/3", 0.6635]], "relaxed_in": "r²SCAN", "starting_structure": "a calculated one from the Alexandria database"}, "values": {"plasma_frequency_eV": 2.65, "rms_fermi_velocity_1e5_m_per_s": 3.52, "resistivity_times_mean_free_path_1e-16_ohm_m2": 27.2, "lowest_plasma_frequency_eV": 1.93, "highest_plasma_frequency_eV": 2.95, "resistivity_times_mean_free_path_along_best_axis_1e-16_ohm_m2": 23.6, "resistivity_times_mean_free_path_along_worst_axis_1e-16_ohm_m2": 39.1}, "ground_state": {"method": "r²SCAN", "program": "dft", "energy_above_hull_meV_per_atom": 90, "magnetic_order": "none"}, "notes_on_the_results": {"notes": ["The plasma frequency is 2.95 eV in the ab plane and 1.93 along c, with a root mean square of 2.65. On their own k-mesh, these sums have 0.38 states per eV and atom at the Fermi level.", "The resistivity times λ is 23.6 × 10⁻¹⁶ Ω m² in the ab plane and 39.1 along c, with a harmonic mean of 27.2."]}, "run_times": {"this_property": ["r²SCAN single point with band energies (12 atoms, 363 k-points, bands at 42 k-points): 13 s on 4 vCPUs (AMD EPYC).", "r²SCAN single point with band energies, 8 runs (12 atoms, 363 k-points): from 10 s (bands at 111 k-points) to 34 s (bands at 1,404 k-points) on 16 vCPUs (AMD EPYC), summing to 2.2 min.", "BoltzTraP2, band interpolation and Boltzmann transport, 5 runs (12 atoms): from 4 s (10 bands, 42 irreducible k-points) to 25 s (12 bands, 1,404 irreducible k-points) on 4 vCPUs (AMD EPYC), summing to 46 s.", "Together these used 40 vCPU-minutes."]}}